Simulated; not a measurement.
{"material": "amorphous SiO₂/largely crystalline HfO₂ with an oxide layer of 50% Eu and 50% Nb", "family": "dipole layers between amorphous silica and largely crystalline hafnia", "design": {"dopant": "Eu", "codopant": "Nb", "share": 50}, "added_cations_1e14_per_cm2": {"Eu": 3.63, "Nb": 3.63}, "method": "Learned potentials made this structure. NEP89 quenched the two films, and PET-MAD relaxed them, and then, with every mass set to 25 u, melted the middle of the stack at 5000 K, held it at 3200 K for 4.5 ps, cooled it to 1400 K in 9 ps and then to 100 K, and relaxed it. r²SCAN in VASP at 420 eV (PAW, Γ point, dipole correction) then relaxed it for up to 12 steps, towards 0.12 eV/Å. Atoms tagged 0 stayed where the potentials put them, and those tagged 2 moved as one body. A threshold shift is the vacuum step of a blank, which is the same stack with a layer of HfO₂, less this stack's. The learned potential is poor for open 4f shells, so it melted Y in place of Eu, and only the DFT relaxation tells the two apart. There Eu is trivalent, with its 4f electrons held in the core, so their levels are left out of the gap. Our DFT code has no PAW file of Eu, Gd or Yb with 4f in the core, so VASP calculated these cells. The undoped ones are our DFT code's.", "check_against_measurements": "This method missed its check: for six elements, differences between mean shifts were 0.32 V off, where 0.25 was allowed and predicting no change gives 0.44. That supports a large change's direction, and not its size. The other quantities are unchecked. No measured shift was compared for Eu. No measured shift was compared for Nb.", "limits": "There is no silicon channel, gate metal or fixed charge, and the layer was put at the interface by hand. The potentials have no explicit long-range electrostatics. PET-MAD's energies favour large dipoles more than r²SCAN's do, so it probably exaggerates differences between layers. The slab's free faces can set its gap. The melt's height is fixed by an assumed volume for each oxide, which the added thickness mostly repeats.", "note": "This is one small glass. Its step scatters from glass to glass by 0.6 to 1.2 V, depending on the layer, so only the mean of many is a prediction. A state's shares are of its weight inside VASP's PAW spheres, and another division would give other shares.", "zero_of_the_shifts": "The blank only adds HfO₂ to HfO₂, which should shift nothing, yet its vacuum step lies 0.26 ± 0.05 V from that of the stack with no layer, for an unknown cause. So the zero of these shifts is unsure by about that much, and those from the blank were mostly more negative than the measured ones. This layer's mean shift is negative from the blank and positive from the stack with no layer, so the calculation doesn't show which way it moves a threshold.", "threshold_shift_of_all_cells_V": {"mean": -0.213, "standard_error": 0.067, "cells": 127, "mean_from_the_stack_with_no_layer": 0.052}, "r2SCAN": {"vacuum_step_hafnia_less_silica_eV": -1.611, "slab_gap_eV": 3.318, "highest_filled_state_shares": {"Si": 0.0, "O": 0.92, "Hf": 0.08, "Nb": 0.0, "Eu": 0.0}, "lowest_empty_state_shares": {"Si": 0.0, "O": 0.14, "Hf": 0.04, "Nb": 0.79, "Eu": 0.02}, "threshold_shift_V": -0.791, "largest_force_left_eV_per_angstrom": 0.27, "dopants": {"Eu": {"effective_coordination_number": 5.2, "oxygen_bond_angstrom": 2.317, "share_of_its_oxygens_on_Si": 0.33, "share_of_its_oxygens_on_Hf": 0.67}, "Nb": {"effective_coordination_number": 4.38, "oxygen_bond_angstrom": 1.919, "share_of_its_oxygens_on_Si": 0.28, "share_of_its_oxygens_on_Hf": 0.5}}, "Si_O_Si_bridges": 41, "oxygens_on_one_Si": 13, "O_O_bonds": 0}, "structure_from_the_learned_potentials": {"cell_angstrom": [10.5, 10.5, 29.0], "elements": "Si O O O O O Si Si Si O O Si O O O O Si O Si O O Si Si O O O Si O O Si O O Si Si O Si O Si O O Si Si Si O O O O O Si O O O O O O O O O Si O O O Si O Si O Si O O O Si O Hf Hf Hf O O O O O O O O O O O O Hf Hf Hf O O Hf Hf Hf O Hf Hf O Hf Hf O O O O O Hf O O O Hf Hf O Hf O O O Hf O Hf O O O O O O O O Hf O O O O O O Hf Hf Hf O Hf O O O O O Nb O O O Nb O Eu O O Eu O O Nb Eu O Nb O O Eu O O O O", "tags": "111000101110100101011000000101000111100011001001010100101011011010010101222211222112211111121122212121211122111121112212211112222212212122211122111111111111111111111111", "positions_angstrom": [[8.119, 5.534, 10.986], [8.984, 5.25, 9.645], [4.419, 9.297, 11.919], [1.648, 9.165, 5.393], [3.771, 7.743, 5.015], [7.476, 1.032, 5.656], [3.226, 2.662, 12.444], [8.667, 5.42, 8.069], [4.149, 9.589, 13.533], [2.561, 1.615, 11.408], [4.678, 5.545, 11.43], [5.131, 8.196, 5.802], [8.652, 1.946, 11.322], [7.151, 5.95, 7.949], [3.136, 3.356, 6.958], [7.2, 0.086, 12.475], [9.757, 3.975, 6.046], [8.971, 5.472, 12.359], [4.71, 3.02, 6.93], [4.25, 0.128, 9.519], [1.843, 4.285, 9.164], [0.182, 9.459, 6.009], [2.316, 7.725, 5.711], [6.136, 0.165, 7.678], [9.752, 8.157, 5.671], [8.655, 4.036, 7.235], [6.038, 0.501, 6.118], [2.106, 9.678, 10.852], [9.465, 2.635, 5.241], [1.374, 4.532, 10.683], [4.958, 1.707, 5.992], [1.26, 6.576, 5.292], [10.224, 6.617, 5.856], [3.653, 9.402, 10.45], [5.256, 3.203, 15.687], [5.655, 4.406, 12.105], [8.698, 4.655, 14.75], [5.891, 5.716, 6.96], [1.317, 1.88, 8.26], [0.708, 3.971, 6.764], [5.453, 1.088, 8.911], [3.157, 5.71, 11.935], [0.189, 0.71, 8.418], [9.818, 6.382, 7.428], [6.117, 4.867, 13.594], [0.458, 9.828, 7.585], [9.933, 0.17, 5.293], [6.968, 4.371, 11.163], [9.016, 1.282, 6.009], [3.115, 6.13, 13.432], [6.062, 6.858, 5.786], [0.201, 0.578, 10.024], [9.345, 1.273, 7.63], [4.539, 5.926, 7.852], [3.717, 7.956, 9.651], [2.402, 7.455, 7.321], [0.184, 3.756, 11.3], [9.585, 5.311, 5.118], [1.287, 0.537, 11.247], [1.885, 6.095, 10.981], [4.741, 8.423, 7.373], [8.172, 9.8, 10.453], [6.879, 0.689, 14.006], [5.104, 2.772, 8.474], [7.698, 0.761, 10.998], [5.697, 9.625, 5.295], [1.774, 3.389, 7.829], [2.635, 4.084, 11.799], [5.662, 4.224, 6.36], [4.237, 8.263, 14.515], [3.788, 7.325, 8.128], [6.467, 1.3, 10.119], [4.382, 4.481, 23.545], [7.882, 9.734, 23.564], [6.132, 1.817, 22.449], [7.882, 0.702, 22.171], [2.738, 7.174, 20.292], [4.668, 4.946, 19.034], [6.134, 8.439, 23.933], [4.383, 3.228, 21.961], [7.886, 8.483, 21.978], [4.468, 7.395, 18.135], [2.585, 9.522, 19.167], [6.13, 5.629, 23.978], [6.129, 0.383, 23.985], [4.586, 2.011, 18.086], [6.106, 2.379, 20.241], [1.69, 10.0, 17.327], [4.354, 8.533, 19.875], [9.342, 6.61, 14.149], [2.329, 8.38, 16.555], [4.382, 0.701, 22.163], [2.553, 7.012, 15.126], [0.79, 2.972, 19.709], [4.381, 9.736, 23.56], [0.882, 0.702, 22.164], [0.882, 4.483, 23.551], [6.264, 6.306, 18.52], [4.384, 8.481, 21.977], [8.063, 3.026, 19.847], [7.88, 4.481, 23.549], [5.304, 0.116, 14.142], [2.632, 0.385, 23.981], [0.06, 2.536, 17.794], [5.463, 10.2, 19.792], [9.883, 4.384, 19.836], [2.634, 7.071, 22.458], [9.628, 3.189, 23.924], [9.684, 1.887, 20.353], [5.927, 7.246, 20.274], [2.886, 5.986, 18.364], [0.93, 8.286, 19.846], [9.635, 8.442, 23.934], [9.421, 6.058, 18.758], [0.223, 10.241, 15.815], [4.818, 2.988, 12.248], [7.882, 5.957, 22.165], [9.631, 1.82, 22.453], [0.002, 2.608, 14.842], [9.633, 7.072, 22.459], [2.634, 5.63, 23.978], [2.946, 5.483, 16.392], [0.968, 6.708, 18.528], [9.747, 7.276, 20.338], [2.576, 2.062, 20.328], [2.633, 3.19, 23.916], [0.877, 3.229, 21.967], [9.633, 0.385, 23.985], [2.632, 1.818, 22.447], [7.881, 3.23, 21.964], [2.384, 3.999, 18.677], [9.632, 5.63, 23.979], [0.884, 5.954, 22.165], [7.578, 4.84, 19.033], [0.882, 8.48, 21.977], [1.272, 0.899, 14.501], [0.882, 9.736, 23.56], [6.133, 7.072, 22.457], [6.131, 3.187, 23.918], [4.224, 3.142, 19.787], [6.298, 5.817, 16.32], [9.416, 8.128, 12.71], [4.383, 5.954, 22.16], [2.632, 8.442, 23.931], [2.673, 10.15, 13.805], [6.049, 0.73, 18.394], [0.03, 9.43, 18.407], [2.365, 1.142, 16.356], [10.026, 5.134, 17.006], [6.701, 4.241, 15.32], [7.963, 7.338, 18.123], [8.868, 9.496, 16.796], [6.763, 8.03, 13.333], [2.739, 2.499, 13.98], [9.28, 3.164, 12.873], [0.69, 6.708, 14.624], [8.501, 7.741, 15.529], [7.842, 8.53, 11.917], [3.283, 3.092, 16.336], [0.472, 0.751, 12.637], [9.659, 3.452, 16.382], [7.848, 3.196, 16.674], [7.289, 2.251, 14.017], [6.304, 8.265, 15.395], [7.779, 1.354, 18.573], [7.479, 7.023, 10.825], [6.359, 9.84, 17.216], [7.683, 10.288, 15.075]]}, "structure_after_r2SCAN": {"cell_angstrom": [10.5, 10.5, 29.0], "elements": "Si O O O O O Si Si Si O O Si O O O O Si O Si O O Si Si O O O Si O O Si O O Si Si O Si O Si O O Si Si Si O O O O O Si O O O O O O O O O Si O O O Si O Si O Si O O O Si O Hf Hf Hf O O O O O O O O O O O O Hf Hf Hf O O Hf Hf Hf O Hf Hf O Hf Hf O O O O O Hf O O O Hf Hf O Hf O O O Hf O Hf O O O O O O O O Hf O O O O O O Hf Hf Hf O Hf O O O O O Nb O O O Nb O Eu O O Eu O O Nb Eu O Nb O O Eu O O O O", "tags": "111000101110100101011000000101000111100011001001010100101011011010010101222211222112211111121122212121211122111121112212211112222212212122211122111111111111111111111111", "positions_angstrom": [[8.156, 5.472, 10.927], [9.054, 5.215, 9.613], [4.504, 9.319, 11.816], [1.648, 9.165, 5.393], [3.771, 7.743, 5.015], [7.476, 1.032, 5.656], [3.288, 2.614, 12.351], [8.667, 5.42, 8.069], [4.234, 9.576, 13.426], [2.588, 1.586, 11.321], [4.762, 5.484, 11.308], [5.131, 8.196, 5.802], [8.674, 1.929, 11.097], [7.151, 5.95, 7.949], [3.136, 3.356, 6.958], [7.344, 0.078, 12.411], [9.757, 3.975, 6.046], [9.008, 5.412, 12.292], [4.71, 3.02, 6.93], [4.177, 0.123, 9.431], [1.898, 4.329, 9.123], [0.182, 9.459, 6.009], [2.316, 7.725, 5.711], [6.136, 0.165, 7.678], [9.752, 8.157, 5.671], [8.655, 4.036, 7.235], [6.038, 0.501, 6.118], [2.12, 9.63, 10.86], [9.465, 2.635, 5.241], [1.447, 4.549, 10.643], [4.958, 1.707, 5.992], [1.26, 6.576, 5.292], [10.224, 6.617, 5.856], [3.659, 9.396, 10.4], [5.368, 3.104, 15.598], [5.728, 4.34, 11.993], [8.85, 4.581, 14.66], [5.891, 5.716, 6.96], [1.317, 1.88, 8.26], [0.708, 3.971, 6.764], [5.416, 1.078, 8.895], [3.269, 5.662, 11.881], [0.189, 0.71, 8.418], [9.818, 6.382, 7.428], [6.224, 4.803, 13.473], [0.458, 9.828, 7.585], [9.933, 0.17, 5.293], [7.031, 4.282, 11.047], [9.016, 1.282, 6.009], [3.309, 6.003, 13.397], [6.062, 6.858, 5.786], [0.228, 0.532, 10.009], [9.345, 1.273, 7.63], [4.539, 5.926, 7.852], [3.723, 7.934, 9.647], [2.402, 7.455, 7.321], [0.258, 3.754, 11.219], [9.585, 5.311, 5.118], [1.319, 0.503, 11.212], [1.963, 6.096, 10.994], [4.741, 8.423, 7.373], [8.169, 9.778, 10.309], [6.958, 0.628, 13.939], [5.104, 2.772, 8.474], [7.708, 0.726, 10.894], [5.697, 9.625, 5.295], [1.774, 3.389, 7.829], [2.708, 4.047, 11.725], [5.662, 4.224, 6.36], [4.28, 8.238, 14.383], [3.788, 7.325, 8.128], [6.373, 1.221, 10.156], [4.576, 4.35, 23.361], [8.076, 9.603, 23.379], [6.325, 1.686, 22.264], [8.076, 0.571, 21.987], [2.945, 7.06, 20.131], [4.855, 4.834, 18.867], [6.327, 8.308, 23.748], [4.576, 3.097, 21.776], [8.079, 8.352, 21.794], [4.667, 7.289, 17.974], [2.784, 9.391, 19.015], [6.323, 5.498, 23.794], [6.322, 0.252, 23.8], [4.709, 1.914, 17.962], [6.293, 2.27, 20.05], [1.838, 9.909, 17.222], [4.555, 8.418, 19.708], [9.481, 6.544, 14.014], [2.461, 8.297, 16.446], [4.576, 0.57, 21.979], [2.67, 6.942, 15.022], [0.981, 2.872, 19.578], [4.575, 9.604, 23.376], [1.075, 0.571, 21.98], [1.075, 4.352, 23.367], [6.448, 6.171, 18.383], [4.578, 8.35, 21.793], [8.262, 2.898, 19.671], [8.074, 4.35, 23.365], [5.366, 0.121, 14.029], [2.825, 0.254, 23.797], [0.3, 2.463, 17.652], [5.64, 10.091, 19.718], [10.048, 4.258, 19.676], [2.827, 6.94, 22.274], [9.822, 3.058, 23.74], [9.879, 1.773, 20.183], [6.113, 7.126, 20.115], [3.072, 5.903, 18.241], [1.124, 8.163, 19.694], [9.828, 8.31, 23.75], [9.593, 5.948, 18.634], [0.358, 10.145, 15.729], [4.878, 2.936, 12.151], [8.076, 5.826, 21.981], [9.825, 1.689, 22.268], [0.172, 2.536, 14.748], [9.827, 6.941, 22.275], [2.827, 5.499, 23.794], [3.058, 5.438, 16.283], [1.149, 6.596, 18.407], [9.942, 7.162, 20.189], [2.761, 1.947, 20.165], [2.827, 3.059, 23.732], [1.071, 3.098, 21.782], [9.826, 0.254, 23.801], [2.826, 1.687, 22.263], [8.075, 3.098, 21.779], [2.557, 3.947, 18.615], [9.825, 5.499, 23.794], [1.077, 5.823, 21.98], [7.763, 4.73, 18.905], [1.076, 8.349, 21.793], [1.363, 0.818, 14.436], [1.075, 9.605, 23.375], [6.326, 6.941, 22.273], [6.324, 3.056, 23.734], [4.394, 3.046, 19.628], [6.443, 5.722, 16.221], [9.479, 8.066, 12.594], [4.577, 5.823, 21.976], [2.826, 8.311, 23.747], [2.746, 10.134, 13.655], [6.194, 0.641, 18.292], [0.218, 9.337, 18.322], [2.497, 1.02, 16.224], [10.207, 5.099, 16.874], [6.837, 4.124, 15.196], [8.14, 7.226, 17.986], [8.971, 9.393, 16.758], [6.772, 8.052, 13.218], [2.819, 2.44, 13.886], [9.382, 3.038, 12.76], [0.834, 6.673, 14.465], [8.619, 7.644, 15.368], [7.885, 8.491, 11.795], [3.349, 3.036, 16.214], [0.492, 0.775, 12.59], [9.814, 3.395, 16.271], [7.986, 3.107, 16.604], [7.37, 2.199, 13.953], [6.358, 8.104, 15.35], [7.987, 1.19, 18.418], [7.487, 6.939, 10.745], [6.404, 9.704, 17.123], [7.746, 10.232, 15.014]]}, "run_times": ["melt and quench of 2 cells with the learned potential PET-MAD, 64 runs (168 atoms): 2,501 to 6,194 s each on 4 vCPUs (AMD EPYC, Intel Xeon).", "r²SCAN relaxation in VASP, 128 runs (168 atoms): 1,434 to 18,487 s each on 16 vCPUs (AMD EPYC, Intel Xeon).", "HSE06 single point in VASP, 4 runs (168 atoms): 1,682 to 2,807 s each on 16 vCPUs (AMD EPYC, Intel Xeon)."]}